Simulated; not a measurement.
{"material": "amorphous SiO₂/largely crystalline HfO₂ with an oxide layer of 75% Sn and 25% Sc", "family": "dipole layers between amorphous silica and largely crystalline hafnia", "design": {"dopant": "Sc", "codopant": "Sn", "share": 75}, "added_cations_1e14_per_cm2": {"Sc": 1.81, "Sn": 5.44}, "method": "Learned potentials made this structure. NEP89 quenched the two films, and PET-MAD relaxed them, and then, with every mass set to 25 u, melted the middle of the stack at 5000 K, held it at 3200 K for 4.5 ps, cooled it to 1400 K in 9 ps and then to 100 K, and relaxed it. r²SCAN at 500 eV (PAW, Γ point, dipole correction) then relaxed it for up to 12 steps, towards 0.12 eV/Å. Atoms tagged 0 stayed where the potentials put them, and those tagged 2 moved as one body. The undoped stacks' and crystalline oxides' values were calculated beforehand in the DFT code, with the same PAW files. A threshold shift is the vacuum step of a blank, which is the same stack with a layer of HfO₂, less this stack's.", "check_against_measurements": "This method missed its check: for six elements, differences between mean shifts were 0.32 V off, where 0.25 was allowed and predicting no change gives 0.44. That supports a large change's direction, and not its size. The other quantities are unchecked. Measured with Sc alone, in other stacks: −0.05 V for a whole film of its oxide, with fixed charge taken out (Adachi et al., ECS Transactions 11(4), 157, 2007). No measured shift was compared for Sn.", "limits": "There is no silicon channel, gate metal or fixed charge, and the layer was put at the interface by hand. The potentials have no explicit long-range electrostatics. PET-MAD's energies favour large dipoles more than r²SCAN's do, so it probably exaggerates differences between layers. The slab's free faces can set its gap. The melt's height is fixed by an assumed volume for each oxide, which the added thickness mostly repeats.", "note": "This is one small glass. Its step scatters from glass to glass by 0.6 to 1.2 V, depending on the layer, so only the mean of many is a prediction. A state's shares are as the DFT code divides it among the atoms, and another division would give other shares.", "zero_of_the_shifts": "The blank only adds HfO₂ to HfO₂, which should shift nothing, yet its vacuum step lies 0.26 ± 0.05 V from that of the stack with no layer, for an unknown cause. So the zero of these shifts is unsure by about that much, and those from the blank were mostly more negative than the measured ones. This layer's mean shift is negative from the blank and positive from the stack with no layer, so the calculation doesn't show which way it moves a threshold.", "threshold_shift_of_all_cells_V": {"mean": -0.063, "standard_error": 0.071, "cells": 120, "mean_from_the_stack_with_no_layer": 0.221}, "r2SCAN": {"vacuum_step_hafnia_less_silica_eV": -1.954, "slab_gap_eV": 3.124, "highest_filled_state_shares": {"O": 0.95, "Si": 0.03, "Hf": 0.0, "Sc": 0.0, "Sn": 0.02}, "lowest_empty_state_shares": {"O": 0.56, "Si": 0.06, "Hf": 0.02, "Sc": 0.0, "Sn": 0.36}, "threshold_shift_V": 0.602, "largest_force_left_eV_per_angstrom": 0.048, "dopants": {"Sc": {"effective_coordination_number": 4.85, "oxygen_bond_angstrom": 2.106, "share_of_its_oxygens_on_Si": 0.09, "share_of_its_oxygens_on_Hf": 0.82}, "Sn": {"effective_coordination_number": 4.78, "oxygen_bond_angstrom": 2.014, "share_of_its_oxygens_on_Si": 0.38, "share_of_its_oxygens_on_Hf": 0.54}}, "Si_O_Si_bridges": 41, "oxygens_on_one_Si": 14, "O_O_bonds": 0}, "structure_from_the_learned_potentials": {"cell_angstrom": [10.5, 10.5, 29.0], "elements": "O O O O Si O O Si O Si O Si O O O O O Si Si O O Si Si Si O Si O O O Si O O O Si Si O O O Si O Si O O Si O Si O O Si O O O O O Si O O O O O O Si O Si Si O O O Si O O Si O O Hf O O O O O Hf O Hf Hf O O O Hf Hf O Hf Hf O O Hf Hf O O O O O O O O O Hf O O Hf Hf O O O O O O O Hf O O O Hf Hf Hf O Hf Hf O O O Hf O O O Hf O O O Hf O Hf O Hf O O Sc O Sn O O Sn O Sn O O Sc O O O O O Sn O O Sn O Sn", "tags": "11101010110011101010101001111111010100000111000000000001100111001111000111221212221211212222211111112212122121221211212111211122221221122111212211111111111111111111111", "positions_angstrom": [[2.752, 5.484, 11.805], [7.999, 8.186, 10.001], [9.811, 1.834, 12.342], [5.884, 2.443, 5.677], [0.618, 9.015, 11.804], [0.564, 1.267, 5.592], [5.614, 4.541, 13.875], [8.22, 1.629, 8.477], [8.701, 5.829, 9.335], [3.082, 5.924, 10.287], [4.979, 0.571, 7.442], [3.121, 4.092, 7.86], [9.513, 9.002, 12.146], [0.633, 8.957, 10.155], [4.142, 7.129, 13.183], [8.508, 2.124, 5.437], [7.024, 7.937, 12.42], [9.2, 8.319, 6.054], [1.688, 8.271, 9.16], [8.0, 7.351, 5.448], [5.546, 0.878, 10.029], [5.835, 0.018, 8.695], [8.417, 7.96, 11.578], [1.862, 1.843, 8.954], [3.276, 1.653, 5.808], [4.407, 8.007, 9.126], [8.495, 1.941, 10.017], [3.392, 4.714, 9.32], [1.896, 5.945, 14.306], [2.526, 6.611, 12.964], [9.632, 4.046, 10.983], [1.836, 6.725, 9.65], [7.012, 6.582, 7.725], [8.638, 5.3, 10.871], [3.934, 6.487, 6.347], [3.142, 8.978, 9.401], [9.583, 1.3, 7.674], [5.411, 6.386, 5.652], [4.66, 1.943, 6.627], [0.157, 7.94, 5.405], [6.974, 6.236, 6.124], [9.21, 6.542, 11.76], [3.15, 1.853, 9.993], [9.804, 2.427, 10.863], [1.915, 0.639, 7.862], [9.534, 1.0, 6.07], [1.792, 3.168, 7.992], [2.84, 7.321, 5.487], [8.152, 7.243, 8.685], [7.395, 0.229, 8.289], [2.162, 9.77, 5.601], [4.149, 7.168, 7.788], [7.429, 4.682, 5.806], [3.195, 5.057, 6.572], [1.643, 8.293, 5.984], [5.047, 2.65, 11.992], [3.789, 6.983, 15.992], [9.048, 9.944, 5.803], [7.467, 2.858, 7.719], [7.106, 5.11, 11.474], [4.43, 6.896, 10.331], [5.74, 2.884, 13.474], [4.41, 3.12, 7.716], [1.981, 0.748, 6.217], [4.394, 1.468, 11.011], [0.593, 1.965, 9.973], [5.683, 8.935, 8.942], [3.971, 0.318, 12.052], [7.337, 3.072, 6.111], [9.196, 7.953, 7.657], [1.437, 8.235, 7.581], [9.96, 9.788, 15.961], [3.904, 5.578, 19.316], [9.862, 6.566, 16.048], [2.17, 0.6, 23.167], [0.418, 6.999, 23.591], [5.796, 9.905, 15.083], [2.174, 9.847, 21.583], [7.442, 0.481, 18.774], [5.671, 9.854, 21.58], [9.169, 0.601, 23.165], [5.671, 7.327, 21.78], [9.123, 9.776, 19.359], [5.67, 0.604, 23.164], [3.677, 4.26, 15.805], [2.16, 2.351, 13.848], [5.67, 2.077, 21.774], [8.453, 2.28, 18.297], [7.422, 8.441, 22.063], [7.421, 4.559, 23.536], [5.67, 5.854, 23.168], [0.422, 3.186, 22.065], [3.922, 4.558, 23.54], [9.836, 1.266, 19.412], [5.896, 7.654, 19.217], [5.325, 5.393, 16.005], [7.806, 1.688, 16.425], [4.386, 2.891, 19.854], [6.442, 8.655, 17.543], [5.135, 0.961, 17.637], [0.42, 4.556, 23.536], [9.171, 7.322, 21.771], [1.205, 5.029, 16.972], [7.424, 7.001, 23.59], [1.959, 7.395, 18.044], [7.421, 3.191, 22.062], [2.17, 7.32, 21.777], [7.082, 2.918, 19.805], [3.919, 8.439, 22.067], [9.004, 5.978, 19.709], [7.421, 9.809, 23.538], [0.419, 9.806, 23.534], [6.954, 5.992, 19.965], [2.171, 2.07, 21.776], [4.109, 8.456, 19.883], [5.989, 6.259, 17.713], [3.918, 6.999, 23.595], [5.58, 4.52, 19.303], [9.172, 2.073, 21.776], [2.288, 0.146, 18.607], [7.446, 8.669, 20.039], [1.944, 5.159, 18.997], [3.92, 3.19, 22.065], [7.877, 7.237, 16.553], [10.112, 2.688, 17.164], [2.199, 8.901, 19.327], [2.17, 5.85, 23.169], [5.67, 4.605, 21.582], [3.92, 1.75, 23.591], [3.922, 9.808, 23.54], [1.074, 1.694, 18.203], [7.419, 1.751, 23.589], [9.168, 9.85, 21.58], [5.602, 3.73, 17.383], [6.727, 10.489, 16.671], [9.171, 4.599, 21.579], [0.42, 1.748, 23.594], [0.3, 8.77, 19.984], [1.464, 7.014, 16.122], [4.96, 2.071, 14.659], [9.17, 5.852, 23.163], [10.059, 0.545, 14.943], [0.421, 8.436, 22.062], [2.173, 4.598, 21.584], [0.643, 8.745, 15.653], [5.647, 1.349, 19.697], [1.424, 3.263, 19.328], [2.626, 0.524, 13.46], [1.553, 7.787, 12.412], [10.132, 3.713, 14.742], [6.144, 6.219, 12.85], [8.434, 9.146, 15.902], [9.586, 4.612, 16.475], [7.655, 5.237, 16.0], [3.004, 9.534, 14.66], [1.821, 3.734, 15.11], [7.304, 2.492, 13.509], [1.179, 10.379, 12.35], [8.842, 4.452, 18.43], [2.323, 2.2, 16.644], [0.46, 5.974, 19.908], [4.3, 2.415, 16.519], [8.806, 7.422, 18.334], [6.215, 7.009, 14.868], [4.6, 8.398, 14.826], [10.099, 10.22, 17.539], [9.11, 2.074, 14.155]]}, "structure_after_r2SCAN": {"cell_angstrom": [10.5, 10.5, 29.0], "elements": "O O O O Si O O Si O Si O Si O O O O O Si Si O O Si Si Si O Si O O O Si O O O Si Si O O O Si O Si O O Si O Si O O Si O O O O O Si O O O O O O Si O Si Si O O O Si O O Si O O Hf O O O O O Hf O Hf Hf O O O Hf Hf O Hf Hf O O Hf Hf O O O O O O O O O Hf O O Hf Hf O O O O O O O Hf O O O Hf Hf Hf O Hf Hf O O O Hf O O O Hf O O O Hf O Hf O Hf O O Sc O Sn O O Sn O Sn O O Sc O O O O O Sn O O Sn O Sn", "tags": "11101010110011101010101001111111010100000111000000000001100111001111000111221212221211212222211111112212122121221211212111211122221221122111212211111111111111111111111", "positions_angstrom": [[2.673, 5.475, 11.745], [7.959, 8.208, 9.964], [9.746, 1.843, 12.318], [5.884, 2.443, 5.677], [0.509, 9.063, 11.696], [0.564, 1.267, 5.592], [5.412, 4.672, 13.629], [8.22, 1.629, 8.477], [8.747, 5.861, 9.334], [3.063, 5.909, 10.246], [4.979, 0.571, 7.442], [3.121, 4.092, 7.86], [9.426, 9.062, 12.095], [0.53, 8.936, 10.061], [3.963, 7.252, 13.01], [8.508, 2.124, 5.437], [6.903, 8.038, 12.31], [9.2, 8.319, 6.054], [1.66, 8.265, 9.148], [8.0, 7.351, 5.448], [5.548, 0.863, 10.03], [5.835, 0.018, 8.695], [8.334, 8.01, 11.544], [1.862, 1.843, 8.954], [3.276, 1.653, 5.808], [4.391, 8.009, 9.127], [8.481, 1.958, 10.006], [3.416, 4.699, 9.312], [1.716, 5.979, 14.129], [2.385, 6.655, 12.824], [9.561, 4.076, 11.008], [1.827, 6.713, 9.611], [7.012, 6.582, 7.725], [8.576, 5.331, 10.859], [3.934, 6.487, 6.347], [3.113, 8.952, 9.444], [9.583, 1.3, 7.674], [5.411, 6.386, 5.652], [4.66, 1.943, 6.627], [0.157, 7.94, 5.405], [6.974, 6.236, 6.124], [9.084, 6.577, 11.791], [3.144, 1.834, 9.949], [9.779, 2.458, 10.854], [1.915, 0.639, 7.862], [9.534, 1.0, 6.07], [1.792, 3.168, 7.992], [2.84, 7.321, 5.487], [8.152, 7.243, 8.685], [7.395, 0.229, 8.289], [2.162, 9.77, 5.601], [4.149, 7.168, 7.788], [7.429, 4.682, 5.806], [3.195, 5.057, 6.572], [1.643, 8.293, 5.984], [4.937, 2.754, 11.818], [3.589, 7.098, 15.757], [9.048, 9.944, 5.803], [7.467, 2.858, 7.719], [6.991, 5.197, 11.327], [4.431, 6.874, 10.331], [5.632, 3.019, 13.273], [4.41, 3.12, 7.716], [1.981, 0.748, 6.217], [4.374, 1.475, 10.956], [0.59, 2.017, 9.975], [5.658, 8.939, 8.944], [3.954, 0.359, 12.034], [7.337, 3.072, 6.111], [9.196, 7.953, 7.657], [1.437, 8.235, 7.581], [9.839, 9.848, 15.675], [3.691, 5.672, 18.991], [9.659, 6.687, 15.784], [1.908, 0.692, 22.773], [0.156, 7.091, 23.197], [5.697, 9.978, 14.63], [1.912, 9.939, 21.188], [7.221, 0.581, 18.327], [5.409, 9.946, 21.185], [8.908, 0.694, 22.771], [5.409, 7.42, 21.386], [8.864, 9.834, 18.976], [5.408, 0.696, 22.769], [3.46, 4.369, 15.556], [2.111, 2.484, 13.605], [5.408, 2.17, 21.379], [8.223, 2.385, 17.94], [7.16, 8.533, 21.669], [7.159, 4.651, 23.142], [5.408, 5.946, 22.774], [0.16, 3.279, 21.671], [3.66, 4.65, 23.145], [9.558, 1.358, 19.044], [5.629, 7.769, 18.831], [5.114, 5.478, 15.707], [7.693, 1.76, 15.965], [4.137, 2.972, 19.442], [6.145, 8.763, 17.126], [4.929, 1.047, 17.252], [0.159, 4.649, 23.142], [8.909, 7.414, 21.376], [0.98, 5.128, 16.75], [7.162, 7.093, 23.196], [1.752, 7.484, 17.794], [7.16, 3.283, 21.668], [1.909, 7.412, 21.383], [6.839, 3.002, 19.448], [3.658, 8.531, 21.673], [8.753, 6.095, 19.36], [7.159, 9.901, 23.144], [0.157, 9.898, 23.139], [6.721, 6.128, 19.643], [1.909, 2.162, 21.381], [3.854, 8.58, 19.51], [5.804, 6.328, 17.402], [3.657, 7.092, 23.201], [5.379, 4.641, 18.953], [8.91, 2.165, 21.381], [2.117, 0.317, 18.305], [7.15, 8.806, 19.652], [1.696, 5.254, 18.78], [3.658, 3.282, 21.67], [7.666, 7.34, 16.192], [9.881, 2.796, 16.853], [1.95, 9.062, 18.989], [1.908, 5.942, 22.774], [5.408, 4.698, 21.187], [3.658, 1.842, 23.197], [3.66, 9.9, 23.146], [0.83, 1.797, 17.909], [7.158, 1.843, 23.194], [8.906, 9.942, 21.186], [5.437, 3.804, 17.059], [6.52, 10.596, 16.25], [8.91, 4.692, 21.185], [0.159, 1.84, 23.2], [0.05, 8.88, 19.619], [1.285, 7.084, 15.898], [4.906, 2.187, 14.474], [8.908, 5.945, 22.768], [10.012, 0.637, 14.731], [0.16, 8.528, 21.668], [1.911, 4.691, 21.19], [0.489, 8.784, 15.328], [5.4, 1.435, 19.301], [1.05, 3.37, 19.082], [2.494, 0.626, 13.312], [1.422, 7.83, 12.3], [9.962, 3.816, 14.482], [5.946, 6.348, 12.594], [8.282, 9.268, 15.614], [9.389, 4.738, 16.174], [7.474, 5.332, 15.676], [2.895, 9.778, 14.662], [1.605, 3.849, 14.82], [7.202, 2.696, 13.261], [1.137, 10.43, 12.143], [8.588, 4.559, 18.104], [2.085, 2.346, 16.388], [0.202, 6.118, 19.617], [4.059, 2.532, 16.238], [8.552, 7.575, 18.015], [6.023, 7.116, 14.645], [4.415, 8.526, 14.63], [9.995, 10.254, 17.254], [8.906, 2.135, 14.071]]}, "run_times": ["melt and quench of 2 cells with the learned potential PET-MAD, 64 runs (167 atoms): 2,119 to 5,516 s each on 4 vCPUs (AMD EPYC, Intel Xeon).", "r²SCAN relaxation, 127 runs (167 atoms): 116 to 1,240 s each on 16 vCPUs (AMD EPYC, Intel Xeon).", "HSE06 single point, 4 runs (167 atoms): 439 to 842 s each on 16 vCPUs (AMD EPYC, Intel Xeon)."]}